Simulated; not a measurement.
{"material": "amorphous Ti₀.₉Er₀.₁O₁.₉₅ on Si", "family": "amorphous insulators on silicon, germanium and other cubic channels", "design": {"channel": "Si", "host": "Ti", "guest": "Er", "share": 0.1, "nitrogen": 0}, "what": "one periodic stack of amorphous Ti₀.₉Er₀.₁O₁.₉₅ and Si(001), with two interfaces", "formula": "Er4Ti35O92Si88", "method": "A stack is periodic, with two abrupt interfaces on Si(001), and has no native oxide, interlayer, hydrogen or fixed charge. The insulator has just enough extra anions to take the electrons of the faces' cut bonds. The insulator was melted and quenched between the faces by the learned potential PET-MAD, with every mass set to 25 u, under restraints that keep the channel whole, its back bonds free of anions, the anions apart and the film unpolarised. Then r²SCAN relaxed it for up to about eight steps at one k-point, with the channel's inner planes held, and lined up the two sides by the potentials at their atoms. The insulator's edges are medians over 6 cells of the glass alone, which PET-MAD quenched and r²SCAN relaxed. They are from PBE0 with 1/ε∞ of exact exchange, in one snapshot of PET-MAD's zero-point and 300 K vibrations. The channel's edges are HSE06's at r²SCAN's lattice, with the valence edge raised as spin–orbit coupling raises r²SCAN's. The code is our DFT code, but for the channel's lattice and spin–orbit shift and the glass's ε∞, which are VASP's.", "check_against_measurements": {"summary": "This method failed its check, against internal photoemission from one group on 12 channels and photoemission from seven groups on silicon. Between channels, a change in the insulator's conduction edge over the channel's valence edge was 0.68 eV off (root mean square), where 0.5 was allowed and predicting no change gives 0.70. A change of insulator was 0.69 eV off for electrons, against 0.64, and 0.87 for holes, against 0.92. Without silica, both were about twice as far off as predicting no change. Against internal photoemission, the conduction edges of insulators other than silica lay 0.5 eV too low on silicon, on average, and 0.5 eV too high on germanium. Barriers for holes were 0.7 eV too high on average, and Al₂O₃'s and HfO₂'s on silicon 0.9 to 2.3 eV too high. Nine of the alloy channels weren't compared, SiGe among them. The channel's gap, which the barrier for electrons subtracts, is unchecked, as are the density, the permittivity and the bonds.", "properties": {}}, "known_limit": "Where our DFT code holds a lanthanide's 4f shell in the core, it uses pslibrary's PAW files with an added f projector. That projector was set by agreement with VASP, so a repeat in VASP isn't wholly independent.", "caveats": ["The potential feels no long-range field, and it sets where the ions near the interface end up, and so the interface's dipole. Melting eight pairs again in r²SCAN moved their mean barriers by up to 0.7 eV, and the standard errors leave that out.", "A stack has a gap if r²SCAN gives it over 0.3 eV at its one k-point. The others are averaged in, and the mean is unsound if they are the majority.", "The learned potential treated Er as Y. DFT has Er with its 4f shell in the core, so the edges leave out any 4f levels.", "By our own rule, a cell is partly crystallised if its cations' strongest Bragg peak is over half a perfect crystal's. Glassy ones have 0.15 to 0.4 of it, and some lie between.", "The hybrid's gaps of these glasses can miss those of real films by about 2 eV either way. Silica's is 9.9 eV against a measured 8.9 (Afanas'ev and Stesmans, 2000)."], "against_photoemission": "This very pair wasn't compared. In the check's TiO₂ on Si, the barrier for holes is 1.13 eV above one group's measured value. This design may miss by another amount.", "this_stack": {"electron_barrier_ev": 0.118, "hole_barrier_ev": 3.634, "r2scan_gap_at_one_k_point_ev": 0.124}, "mean_of_all_stacks": {"electron_barrier_ev": 0.252, "hole_barrier_ev": 3.5, "percent_with_a_gap": 50.0}, "partly_crystallised": false, "strongest_bragg_peak_of_the_cations": 0.233, "mean_atom_of_the_channel_faces": {"bonds_to_insulator_anions": 2.0, "bonds_to_insulator_cations": 0.0, "bonds_along_the_face": 0.0, "share_with_under_four_bonds": 0.0}, "largest_force_left_ev_angstrom": 0.112, "quench_ps": 14.4, "structure_from_learned_potential": {"lattice_angstrom": [[10.88, 0.0, 0.0], [0.0, 10.88, 0.0], [0.0, 0.0, 30.916]], "sites_fractional": [["Si", 0.9792, 0.9792, 0.436], ["Si", 0.2802, 0.2725, 0.4397], ["Si", 0.0203, 0.5164, 0.4431], ["Si", 0.2203, 0.732, 0.4422], ["Si", 0.5258, 0.0257, 0.4434], ["Si", 0.7305, 0.2341, 0.4381], ["Si", 0.4772, 0.4836, 0.4337], ["Si", 0.78, 0.7661, 0.444], ["Si", 0.1269, 0.3743, 0.3982], ["Si", 0.3803, 0.124, 0.3971], ["Si", 0.1233, 0.8715, 0.3946], ["Si", 0.3652, 0.6293, 0.3956], ["Si", 0.6236, 0.3741, 0.3938], ["Si", 0.872, 0.1251, 0.3948], ["Si", 0.6266, 0.8715, 0.4011], ["Si", 0.8777, 0.6218, 0.3979], ["Si", 0.0011, 0.2509, 0.3531], ["Si", 0.2513, 0.0001, 0.3532], ["Si", 0.9977, 0.7473, 0.3515], ["Si", 0.247, 0.4992, 0.3518], ["Si", 0.4995, 0.2482, 0.3509], ["Si", 0.7465, 0.9962, 0.3527], ["Si", 0.4999, 0.7515, 0.3542], ["Si", 0.7513, 0.5014, 0.3526], ["Si", 0.125, 0.125, 0.3079], ["Si", 0.375, 0.375, 0.3079], ["Si", 0.125, 0.625, 0.3079], ["Si", 0.375, 0.875, 0.3079], ["Si", 0.625, 0.125, 0.3079], ["Si", 0.875, 0.375, 0.3079], ["Si", 0.625, 0.625, 0.3079], ["Si", 0.875, 0.875, 0.3079], ["Si", 0.0, 0.0, 0.2639], ["Si", 0.25, 0.25, 0.2639], ["Si", 0.0, 0.5, 0.2639], ["Si", 0.25, 0.75, 0.2639], ["Si", 0.5, 0.0, 0.2639], ["Si", 0.75, 0.25, 0.2639], ["Si", 0.5, 0.5, 0.2639], ["Si", 0.75, 0.75, 0.2639], ["Si", 0.125, 0.375, 0.2199], ["Si", 0.375, 0.125, 0.2199], ["Si", 0.125, 0.875, 0.2199], ["Si", 0.375, 0.625, 0.2199], ["Si", 0.625, 0.375, 0.2199], ["Si", 0.875, 0.125, 0.2199], ["Si", 0.625, 0.875, 0.2199], ["Si", 0.875, 0.625, 0.2199], ["Si", 0.0, 0.25, 0.176], ["Si", 0.25, 0.0, 0.176], ["Si", 0.0, 0.75, 0.176], ["Si", 0.25, 0.5, 0.176], ["Si", 0.5, 0.25, 0.176], ["Si", 0.75, 0.0, 0.176], ["Si", 0.5, 0.75, 0.176], ["Si", 0.75, 0.5, 0.176], ["Si", 0.125, 0.125, 0.132], ["Si", 0.375, 0.375, 0.132], ["Si", 0.125, 0.625, 0.132], ["Si", 0.375, 0.875, 0.132], ["Si", 0.625, 0.125, 0.132], ["Si", 0.875, 0.375, 0.132], ["Si", 0.625, 0.625, 0.132], ["Si", 0.875, 0.875, 0.132], ["Si", 0.0094, 0.9939, 0.0882], ["Si", 0.2476, 0.2468, 0.0872], ["Si", 0.0033, 0.5004, 0.088], ["Si", 0.251, 0.7466, 0.0867], ["Si", 0.4975, 0.0036, 0.0864], ["Si", 0.7506, 0.2456, 0.0888], ["Si", 0.5046, 0.497, 0.0889], ["Si", 0.7475, 0.7516, 0.0884], ["Si", 0.1282, 0.3759, 0.043], ["Si", 0.3593, 0.115, 0.0407], ["Si", 0.1257, 0.8675, 0.0406], ["Si", 0.3854, 0.6228, 0.0449], ["Si", 0.6207, 0.3649, 0.0448], ["Si", 0.8835, 0.1215, 0.048], ["Si", 0.6317, 0.8836, 0.0435], ["Si", 0.8725, 0.624, 0.0461], ["Si", 0.9782, 0.2655, 0.0035], ["Si", 0.2681, 0.9583, 0.9907], ["Si", 0.971, 0.7661, 0.0002], ["Si", 0.2802, 0.4799, 0.0018], ["Si", 0.4696, 0.2613, 0.0021], ["Si", 0.7829, 0.9885, 0.0009], ["Si", 0.4939, 0.7684, 0.0024], ["Si", 0.7705, 0.4723, 0.0057], ["O", 0.6022, 0.622, 0.5624], ["Ti", 0.348, 0.7931, 0.663], ["O", 0.4508, 0.2007, 0.7033], ["O", 0.017, 0.444, 0.9146], ["O", 0.7256, 0.5314, 0.9603], ["O", 0.276, 0.6694, 0.7026], ["O", 0.0918, 0.4926, 0.7122], ["Ti", 0.4905, 0.0713, 0.8358], ["O", 0.12, 0.6242, 0.4554], ["O", 0.4075, 0.8704, 0.7228], ["O", 0.7733, 0.258, 0.5626], ["O", 0.3322, 0.7206, 0.7866], ["O", 0.5926, 0.5669, 0.8745], ["O", 0.1442, 0.235, 0.8766], ["O", 0.538, 0.6134, 0.741], ["O", 0.7933, 0.1675, 0.779], ["O", 0.3785, 0.3735, 0.9866], ["Ti", 0.7252, 0.3322, 0.6705], ["O", 0.5537, 0.723, 0.9569], ["Er", 0.292, 0.8856, 0.879], ["O", 0.5376, 0.552, 0.4752], ["Ti", 0.8433, 0.297, 0.8099], ["Ti", 0.5106, 0.9643, 0.5485], ["O", 0.8843, 0.2509, 0.8639], ["O", 0.5103, 0.771, 0.6513], ["O", 0.9626, 0.083, 0.7118], ["O", 0.7925, 0.297, 0.4796], ["Er", 0.2576, 0.7522, 0.5536], ["O", 0.7766, 0.7292, 0.8979], ["Ti", 0.8714, 0.54, 0.6204], ["O", 0.9001, 0.3758, 0.6546], ["O", 0.9437, 0.792, 0.6953], ["O", 0.6489, 0.3974, 0.7196], ["O", 0.3317, 0.4364, 0.7314], ["Ti", 0.8535, 0.7702, 0.7424], ["Ti", 0.3747, 0.5992, 0.7474], ["O", 0.1571, 0.5286, 0.7948], ["O", 0.5201, 0.1235, 0.7789], ["Ti", 0.8046, 0.0694, 0.7327], ["O", 0.4283, 0.5199, 0.8055], ["O", 0.8688, 0.3652, 0.9931], ["O", 0.3997, 0.8717, 0.5724], ["Ti", 0.1592, 0.5788, 0.6609], ["O", 0.6095, 0.0761, 0.8781], ["O", 0.6547, 0.8804, 0.5531], ["O", 0.8362, 0.5806, 0.7454], ["Ti", 0.0217, 0.912, 0.8027], ["O", 0.8788, 0.8775, 0.452], ["O", 0.0162, 0.6979, 0.9565], ["Ti", 0.4678, 0.0419, 0.7271], ["O", 0.7684, 0.9059, 0.6454], ["O", 0.1648, 0.4252, 0.6371], ["O", 0.7519, 0.1853, 0.6895], ["O", 0.5314, 0.1122, 0.5799], ["Ti", 0.0094, 0.2823, 0.9032], ["O", 0.7558, 0.713, 0.4925], ["Er", 0.4857, 0.3244, 0.7642], ["O", 0.1519, 0.6601, 0.8755], ["O", 0.0097, 0.6302, 0.6386], ["Ti", 0.8539, 0.7312, 0.8446], ["O", 0.7295, 0.5303, 0.657], ["Ti", 0.1696, 0.0405, 0.6188], ["Ti", 0.6921, 0.5715, 0.7144], ["Ti", 0.6494, 0.1654, 0.9239], ["O", 0.9071, 0.5622, 0.8378], ["O", 0.6299, 0.1313, 0.4545], ["O", 0.8641, 0.9264, 0.765], ["Ti", 0.1769, 0.3946, 0.7525], ["O", 0.3118, 0.1522, 0.626], ["O", 0.6453, 0.9813, 0.725], ["Ti", 0.2705, 0.8813, 0.7637], ["O", 0.7056, 0.7473, 0.7092], ["O", 0.2283, 0.549, 0.9594], ["O", 0.5923, 0.2954, 0.6316], ["O", 0.5197, 0.1904, 0.9592], ["Ti", 0.1005, 0.5861, 0.9239], ["O", 0.6644, 0.3253, 0.9034], ["Ti", 0.9818, 0.5509, 0.7873], ["O", 0.0164, 0.2458, 0.5357], ["Ti", 0.2864, 0.5795, 0.8433], ["O", 0.0149, 0.2082, 0.9569], ["O", 0.0486, 0.0829, 0.7934], ["O", 0.6902, 0.3809, 0.8127], ["O", 0.265, 0.2899, 0.7941], ["O", 0.3441, 0.5819, 0.5415], ["O", 0.073, 0.173, 0.6362], ["Ti", 0.7194, 0.7295, 0.55], ["O", 0.4655, 0.9071, 0.8314], ["Er", 0.5297, 0.7114, 0.8195], ["O", 0.1358, 0.2542, 0.7178], ["O", 0.7305, 0.745, 0.8077], ["Ti", 0.1089, 0.088, 0.7407], ["O", 0.5251, 0.3667, 0.5429], ["O", 0.7471, 0.0705, 0.9588], ["O", 0.0324, 0.914, 0.6161], ["Ti", 0.6295, 0.8758, 0.6745], ["O", 0.2932, 0.4355, 0.8722], ["O", 0.1876, 0.8898, 0.8201], ["Ti", 0.2903, 0.2717, 0.8507], ["O", 0.8735, 0.875, 0.9868], ["O", 0.2365, 0.2108, 0.485], ["Ti", 0.0623, 0.3155, 0.6642], ["Ti", 0.463, 0.1589, 0.6427], ["O", 0.9797, 0.7317, 0.7864], ["O", 0.3419, 0.0973, 0.8611], ["Ti", 0.5905, 0.3994, 0.859], ["Ti", 0.9179, 0.8196, 0.6372], ["O", 0.2604, 0.796, 0.4862], ["O", 0.8725, 0.4741, 0.5693], ["O", 0.23, 0.9659, 0.941], ["O", 0.183, 0.0323, 0.5599], ["O", 0.3863, 0.8653, 0.9901], ["Ti", 0.6611, 0.6387, 0.9232], ["O", 0.8315, 0.7083, 0.5964], ["O", 0.0389, 0.0354, 0.4799], ["O", 0.4765, 0.9842, 0.4908], ["O", 0.2542, 0.9288, 0.6528], ["O", 0.5067, 0.0087, 0.6627], ["Ti", 0.89, 0.349, 0.5252], ["Ti", 0.4925, 0.5287, 0.5315], ["O", 0.97, 0.3754, 0.7816], ["O", 0.3804, 0.3792, 0.4526], ["O", 0.3814, 0.6982, 0.8698], ["O", 0.2981, 0.0493, 0.7542], ["O", 0.4752, 0.2846, 0.8417], ["O", 0.2537, 0.6873, 0.625], ["Ti", 0.122, 0.1308, 0.5168], ["Ti", 0.6167, 0.2604, 0.5723], ["O", 0.9692, 0.4606, 0.4878], ["O", 0.1198, 0.9062, 0.7417], ["O", 0.9419, 0.8778, 0.8517]]}, "structure_after_r2scan": {"lattice_angstrom": [[10.88, 0.0, 0.0], [0.0, 10.88, 0.0], [0.0, 0.0, 30.916]], "sites_fractional": [["Si", 0.98, 0.9825, 0.4351], ["Si", 0.2799, 0.2757, 0.4389], ["Si", 0.0232, 0.5224, 0.4412], ["Si", 0.2219, 0.7373, 0.4408], ["Si", 0.5283, 0.0311, 0.4425], ["Si", 0.7338, 0.2365, 0.4372], ["Si", 0.4771, 0.4859, 0.434], ["Si", 0.7816, 0.7712, 0.4428], ["Si", 0.1271, 0.3766, 0.3978], ["Si", 0.3804, 0.1262, 0.3972], ["Si", 0.124, 0.8752, 0.3941], ["Si", 0.3672, 0.6321, 0.3959], ["Si", 0.6248, 0.3774, 0.3945], ["Si", 0.8731, 0.1272, 0.3942], ["Si", 0.6267, 0.8743, 0.4013], ["Si", 0.8773, 0.6249, 0.3977], ["Si", 0.0023, 0.2522, 0.3525], ["Si", 0.2525, 0.0018, 0.3526], ["Si", 0.9987, 0.749, 0.3512], ["Si", 0.2488, 0.5012, 0.3517], ["Si", 0.501, 0.2501, 0.3511], ["Si", 0.7474, 0.9973, 0.3524], ["Si", 0.5011, 0.7528, 0.3538], ["Si", 0.752, 0.5024, 0.3523], ["Si", 0.125, 0.125, 0.3079], ["Si", 0.375, 0.375, 0.3079], ["Si", 0.125, 0.625, 0.3079], ["Si", 0.375, 0.875, 0.3079], ["Si", 0.625, 0.125, 0.3079], ["Si", 0.875, 0.375, 0.3079], ["Si", 0.625, 0.625, 0.3079], ["Si", 0.875, 0.875, 0.3079], ["Si", 0.0, 0.0, 0.2639], ["Si", 0.25, 0.25, 0.2639], ["Si", 0.0, 0.5, 0.2639], ["Si", 0.25, 0.75, 0.2639], ["Si", 0.5, 0.0, 0.2639], ["Si", 0.75, 0.25, 0.2639], ["Si", 0.5, 0.5, 0.2639], ["Si", 0.75, 0.75, 0.2639], ["Si", 0.125, 0.375, 0.2199], ["Si", 0.375, 0.125, 0.2199], ["Si", 0.125, 0.875, 0.2199], ["Si", 0.375, 0.625, 0.2199], ["Si", 0.625, 0.375, 0.2199], ["Si", 0.875, 0.125, 0.2199], ["Si", 0.625, 0.875, 0.2199], ["Si", 0.875, 0.625, 0.2199], ["Si", 0.0, 0.25, 0.176], ["Si", 0.25, 0.0, 0.176], ["Si", 0.0, 0.75, 0.176], ["Si", 0.25, 0.5, 0.176], ["Si", 0.5, 0.25, 0.176], ["Si", 0.75, 0.0, 0.176], ["Si", 0.5, 0.75, 0.176], ["Si", 0.75, 0.5, 0.176], ["Si", 0.125, 0.125, 0.132], ["Si", 0.375, 0.375, 0.132], ["Si", 0.125, 0.625, 0.132], ["Si", 0.375, 0.875, 0.132], ["Si", 0.625, 0.125, 0.132], ["Si", 0.875, 0.375, 0.132], ["Si", 0.625, 0.625, 0.132], ["Si", 0.875, 0.875, 0.132], ["Si", 0.0074, 0.9959, 0.0877], ["Si", 0.2474, 0.2473, 0.087], ["Si", 0.0023, 0.5009, 0.088], ["Si", 0.2489, 0.7488, 0.0868], ["Si", 0.4973, 0.0036, 0.0865], ["Si", 0.7486, 0.2478, 0.0882], ["Si", 0.504, 0.4973, 0.0885], ["Si", 0.7474, 0.7514, 0.0885], ["Si", 0.1264, 0.3763, 0.0428], ["Si", 0.361, 0.1169, 0.0403], ["Si", 0.1245, 0.8698, 0.0396], ["Si", 0.3812, 0.6229, 0.0455], ["Si", 0.6201, 0.3675, 0.0428], ["Si", 0.8808, 0.1235, 0.047], ["Si", 0.629, 0.8812, 0.0435], ["Si", 0.8718, 0.6247, 0.0457], ["Si", 0.9765, 0.2684, 0.0027], ["Si", 0.2682, 0.964, 0.9913], ["Si", 0.9688, 0.7673, 0.0001], ["Si", 0.2773, 0.4815, 0.0021], ["Si", 0.4667, 0.2648, 0.001], ["Si", 0.7794, 0.9864, 0.0018], ["Si", 0.4871, 0.7681, 0.0033], ["Si", 0.7709, 0.4756, 0.0042], ["O", 0.6058, 0.6359, 0.5621], ["Ti", 0.342, 0.8112, 0.6632], ["O", 0.4482, 0.2174, 0.7027], ["O", 0.0201, 0.4489, 0.9114], ["O", 0.7276, 0.5377, 0.9583], ["O", 0.2759, 0.6812, 0.6999], ["O", 0.0963, 0.4996, 0.7086], ["Ti", 0.4945, 0.082, 0.8337], ["O", 0.1229, 0.629, 0.4542], ["O", 0.4047, 0.8888, 0.7236], ["O", 0.7636, 0.2923, 0.5621], ["O", 0.3284, 0.7375, 0.7848], ["O", 0.5929, 0.5678, 0.8734], ["O", 0.1548, 0.2457, 0.8762], ["O", 0.5361, 0.6253, 0.7406], ["O", 0.7958, 0.1829, 0.775], ["O", 0.3747, 0.376, 0.9849], ["Ti", 0.7237, 0.3485, 0.6705], ["O", 0.5416, 0.7183, 0.9569], ["Er", 0.2982, 0.9075, 0.8798], ["O", 0.5361, 0.5551, 0.476], ["Ti", 0.8577, 0.3025, 0.8088], ["Ti", 0.516, 0.9796, 0.5479], ["O", 0.8973, 0.2501, 0.8616], ["O", 0.5045, 0.7844, 0.6526], ["O", 0.965, 0.0859, 0.7093], ["O", 0.7996, 0.2972, 0.4789], ["Er", 0.2598, 0.7776, 0.5516], ["O", 0.7578, 0.7507, 0.8987], ["Ti", 0.8737, 0.5559, 0.6196], ["O", 0.901, 0.3925, 0.6551], ["O", 0.9387, 0.8067, 0.6963], ["O", 0.647, 0.41, 0.7204], ["O", 0.3273, 0.4508, 0.7314], ["Ti", 0.8506, 0.7858, 0.7441], ["Ti", 0.3722, 0.6118, 0.7467], ["O", 0.154, 0.5497, 0.794], ["O", 0.5194, 0.1433, 0.7776], ["Ti", 0.8047, 0.0824, 0.7298], ["O", 0.4208, 0.5396, 0.8035], ["O", 0.8705, 0.3703, 0.9903], ["O", 0.4047, 0.8884, 0.5721], ["Ti", 0.1613, 0.5972, 0.6578], ["O", 0.6113, 0.0763, 0.876], ["O", 0.6605, 0.8955, 0.5516], ["O", 0.8357, 0.5948, 0.748], ["Ti", 0.0194, 0.9291, 0.804], ["O", 0.8813, 0.8808, 0.4524], ["O", 0.0096, 0.6999, 0.955], ["Ti", 0.4654, 0.0592, 0.7268], ["O", 0.7612, 0.9176, 0.6465], ["O", 0.1633, 0.4453, 0.6334], ["O", 0.7551, 0.1995, 0.6871], ["O", 0.5346, 0.1275, 0.5801], ["Ti", 0.0164, 0.2863, 0.9027], ["O", 0.7558, 0.7184, 0.4918], ["Er", 0.4753, 0.3401, 0.7639], ["O", 0.1521, 0.6711, 0.8759], ["O", 0.0082, 0.6492, 0.6396], ["Ti", 0.8428, 0.7524, 0.8479], ["O", 0.7304, 0.5456, 0.6583], ["Ti", 0.1645, 0.0575, 0.6192], ["Ti", 0.6924, 0.5835, 0.7155], ["Ti", 0.645, 0.1617, 0.9243], ["O", 0.9052, 0.5877, 0.8416], ["O", 0.6324, 0.1356, 0.4545], ["O", 0.862, 0.9419, 0.7655], ["Ti", 0.1681, 0.4103, 0.7534], ["O", 0.3121, 0.1663, 0.6245], ["O", 0.6436, 0.9978, 0.7246], ["Ti", 0.2741, 0.9023, 0.7682], ["O", 0.7024, 0.7604, 0.7111], ["O", 0.2259, 0.5532, 0.9595], ["O", 0.5889, 0.3125, 0.6327], ["O", 0.5113, 0.1952, 0.9562], ["Ti", 0.1003, 0.5919, 0.9238], ["O", 0.679, 0.3193, 0.9046], ["Ti", 0.9774, 0.5733, 0.7911], ["O", 0.0129, 0.2512, 0.5356], ["Ti", 0.283, 0.5985, 0.8434], ["O", 0.0167, 0.2119, 0.9558], ["O", 0.0448, 0.1001, 0.7919], ["O", 0.7141, 0.3931, 0.8154], ["O", 0.2706, 0.3086, 0.7941], ["O", 0.3449, 0.609, 0.5416], ["O", 0.0767, 0.1944, 0.6371], ["Ti", 0.7218, 0.7433, 0.5489], ["O", 0.4572, 0.9208, 0.8244], ["Er", 0.5249, 0.7217, 0.818], ["O", 0.1298, 0.2689, 0.7189], ["O", 0.7249, 0.7607, 0.8083], ["Ti", 0.1078, 0.0993, 0.7392], ["O", 0.5065, 0.3841, 0.5466], ["O", 0.7387, 0.0659, 0.959], ["O", 0.0234, 0.9341, 0.6179], ["Ti", 0.6242, 0.8868, 0.6761], ["O", 0.2934, 0.4527, 0.8711], ["O", 0.1846, 0.9105, 0.8237], ["Ti", 0.2983, 0.2903, 0.851], ["O", 0.8713, 0.8757, 0.986], ["O", 0.2345, 0.2158, 0.4848], ["Ti", 0.0641, 0.3393, 0.6647], ["Ti", 0.4615, 0.1729, 0.6423], ["O", 0.9792, 0.7501, 0.787], ["O", 0.3515, 0.1123, 0.861], ["Ti", 0.6105, 0.4008, 0.8608], ["Ti", 0.9134, 0.8343, 0.6383], ["O", 0.2588, 0.8063, 0.4847], ["O", 0.8878, 0.4897, 0.5695], ["O", 0.2345, 0.9773, 0.9407], ["O", 0.1799, 0.0388, 0.5607], ["O", 0.3839, 0.8671, 0.9888], ["Ti", 0.6532, 0.6438, 0.9233], ["O", 0.8328, 0.7234, 0.596], ["O", 0.0396, 0.0409, 0.4791], ["O", 0.4784, 0.9921, 0.4906], ["O", 0.247, 0.9487, 0.6548], ["O", 0.5012, 0.0223, 0.663], ["Ti", 0.8928, 0.3603, 0.5235], ["Ti", 0.4897, 0.5466, 0.5324], ["O", 0.9796, 0.3951, 0.7825], ["O", 0.38, 0.3818, 0.4524], ["O", 0.3833, 0.7184, 0.8679], ["O", 0.2958, 0.0697, 0.7536], ["O", 0.4842, 0.3044, 0.8399], ["O", 0.2495, 0.7114, 0.6227], ["Ti", 0.1198, 0.1369, 0.5163], ["Ti", 0.609, 0.2816, 0.5729], ["O", 0.9713, 0.4687, 0.4866], ["O", 0.1237, 0.9172, 0.7448], ["O", 0.9336, 0.8968, 0.8518]]}, "definitions": "The barrier for holes is the channel's valence edge less the insulator's, and that for electrons is the insulator's conduction edge less the channel's. By our own rule, the glass's valence edge passes over one filled level for every 20 anions, which in oxides usually puts it 0.2 to 0.7 eV under the highest, and with nitrogen can put it further. Its conduction edge passes over up to as many empty levels that are spread over fewer than ten atoms.", "run_times": ["r²SCAN and HSE06 on the channel's crystal in our DFT code (8 atoms): 26 s on 16 vCPUs (Intel Xeon).", "melt, quench and vibrations of the glass with PET-MAD, 6 runs (106 atoms): 1,819 to 2,659 s each on 4 vCPUs (AMD EPYC).", "r²SCAN relaxation of the glass in our DFT code, 6 runs (106 atoms): 191 to 647 s each on 16 vCPUs (AMD EPYC, Intel Xeon).", "levels of the glass in our DFT code, once with HSE06 and twice with dielectric-dependent PBE0, 6 runs (106 atoms): 309 to 798 s each on 16 vCPUs (AMD EPYC, Intel Xeon).", "melt and quench of the insulator on the channel with PET-MAD, 10 runs (219 atoms): 946 to 1,199 s each on 16 vCPUs (AMD EPYC).", "r²SCAN relaxation of the stack in our DFT code, 10 runs (219 atoms): 177 to 319 s each on 16 vCPUs (AMD EPYC, Intel Xeon)."]}